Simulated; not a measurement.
{"formula": "CrPd5Cu4", "space_group": "P4/mmm", "property": "relaxed structure and formation energy", "method": {"name": "r²SCAN", "program": "dft", "known_error": "On magnetic metals in our tests, it missed measured formation enthalpies by 0.08 eV per atom and volumes by 2% on average. Its competing phases and elements may have used any of our builds. Put on one zero, their energies agreed within 0.13 meV per atom in nine of ten, but about one magnetic run in fifty ended in another state."}, "notes": ["The hull is built from a list of measured and predicted phases of these elements, in the same method. Most of those were relaxed by a learned potential and then loosely by DFT, which in a few left the potential's cell as it was.", "In our tests the cohesive energies of 22 transition metals missed by 0.4 eV per atom on average, and a compound carries its elements' errors in proportion.", "The states at the Fermi level are averaged over about 0.1 eV.", "A label such as Pd1 counts that element's sites, in the structure's order.", "The formation energy is relative to antiferromagnetic bcc Cr, fcc Pd (ferromagnetic in r²SCAN, unlike the real metal; the moments lower that metal by about 10 meV per Pd atom) and fcc Cu.", "Our list of phases has no other structure of this formula, so none was compared.", "r²SCAN puts the magnetic metals Cr, Fe and Co too low in energy beside many of their compounds, so one that has been made can seem unstable, most of all where that element is among its competing phases. In our tests, the formation energies of CoSb, Co₂P, Zr₂Co, HfCo₂, FeGe, FeSi and Cr₃Si lay about 0.1 to 0.2 eV per atom above measured ones, but those of Pt's alloys with Cr or Fe (CrPt₃, FePt, FePt₃ and Fe₃Pt) lay about as far below.", "r²SCAN can give a metal moments that are too large, or that the real one lacks, and can choose the wrong order."], "caution": "Some of these results are doubtful; see the notes after them.", "values": {"formation_energy_eV_per_atom": -0.13, "energy_above_hull_meV_per_atom": 1, "cohesive_energy_eV_per_atom": 4.09, "band_gap_eV": 0.0, "states_at_fermi_level_per_eV_per_atom": 0.41, "unenhanced_sommerfeld_coefficient_mJ_per_K2_per_mol_of_atoms": 0.97, "density_g_per_cm3": 10.29, "volume_Å3_per_atom": 13.52, "magnetic_order": "antiferromagnetic", "kind_of_order_is_decided_in_this_method": true, "net_moment_μB_per_formula_unit": 0.0, "dimensions_of_bonding": 3, "is_polar": false, "nearest_neighbours_Å": {"Pd–Cu": 2.57, "Cr–Pd": 2.67}, "neighbours": {"Cr": "8 Pd at 2.67 Å and 4 Cr at 2.98 Å", "Pd1": "8 Cu at 2.58 Å and 6 Pd at 2.98 Å", "Pd2": "4 Cu at 2.60 Å, 4 Cr at 2.67 Å and 5 Pd (4 at 2.98 and 1 at 2.99 Å)", "Pd3": "8 Cu (4 at 2.57 and 4 at 2.58 Å) and 6 Pd (5 at 2.98 and 1 at 2.99 Å)", "Cu1": "8 Pd (4 at 2.57 and 4 at 2.60 Å) and 5 Cu (1 at 2.96 and 4 at 2.98 Å)", "Cu2": "8 Pd at 2.58 Å and 6 Cu (1 at 2.96, 1 at 2.97 and 4 at 2.98 Å)"}, "shortest_distances_of_other_pairs_Å": {"Cr–Cu": 3.15}, "lowest_mixture_of_other_formulas": [{"formula": "Pd3Cu4", "space_group": "R-3", "share_of_atoms": 0.7, "formation_energy_eV_per_atom": -0.121, "structure_is_from": "Alexandria"}, {"formula": "Cr3Pd7", "space_group": "C2/m", "share_of_atoms": 0.25, "formation_energy_eV_per_atom": -0.159, "structure_is_from": "Alexandria"}, {"formula": "CrPd", "space_group": "P4/mmm", "share_of_atoms": 0.05, "formation_energy_eV_per_atom": -0.149, "structure_is_by_analogy": true}], "energy_above_that_mixture_meV_per_atom": 1}, "structure": {"cell": {"a": 2.983, "c": 15.196}, "sites": [["Cr", "1a", 0, 0, 0], ["Pd", "1d", 0.5, 0.5, 0.5], ["Pd", "2h", 0.5, 0.5, 0.1076], ["Pd", "2h", 0.5, 0.5, 0.3042], ["Cu", "2g", 0, 0, 0.2076], ["Cu", "2g", 0, 0, 0.4023]], "relaxed_in": "r²SCAN", "before_relaxation": {"source": "a calculated one from the Alexandria database", "space_group": "P4/mmm", "cell": {"a": 2.748, "c": 18.173}, "sites": [["Cr", "1a", 0, 0, 0], ["Pd", "1d", 0.5, 0.5, 0.5], ["Pd", "2h", 0.5, 0.5, 0.098], ["Pd", "2h", 0.5, 0.5, 0.3], ["Cu", "2g", 0, 0, 0.201], ["Cu", "2g", 0, 0, 0.4002]]}}, "notes_on_the_results": {"notes": ["DFT reaches this structure both by itself and after a learned potential has taken the relaxation's first steps. No distortion of lower symmetry was looked for, except any that an order of spins or orbitals brings, so the crystal may be unstable against one.", "The crystal's relaxation moved far from the starting structure."]}, "run_times": {"relaxation_and_ground_state": ["The learned potential PET-OMat, first guess at the structure, which DFT may not use (10 atoms): 10 s on 4 vCPUs (AMD EPYC).", "r²SCAN single point, 11 runs (spin-polarised): from 11 s (10 atoms, 72 k-points) to 71 s (20 atoms, 128 k-points, light settings) on 4 vCPUs, summing to 6.2 min.", "r²SCAN single point, 7 runs (spin-polarised): from 12 s (20 atoms, 162 k-points, light settings) to 51 s (40 atoms, 64 k-points, light settings) on 16 vCPUs (AMD EPYC), summing to 2.6 min.", "r²SCAN relaxation, 2 runs (spin-polarised): 15 s (10 atoms, 288 k-points, 6 steps) and 22 s (20 atoms, 144 k-points, 5 steps) on 16 vCPUs (AMD EPYC).", "r²SCAN relaxation, 2 runs (10 atoms, spin-polarised): 33 s (100 k-points, 3 steps) and 34 s (98 k-points, 8 steps) on 4 vCPUs (Intel Xeon).", "r²SCAN single point with band energies (20 atoms, 324 k-points, bands at 102 k-points, spin-polarised): 44 s on 16 vCPUs (AMD EPYC).", "Together these used 93 vCPU-minutes."]}}